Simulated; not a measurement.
{"material": "amorphous Hf₈₂Lu₁₈ oxynitride with 50% N", "nominal_atomic_percent": {"Hf": 32.44, "Lu": 7.12, "N": 30.22, "O": 30.22}, "how_its_cells_were_made": "The learned potential PET-MAD-S 1.6 cooled 6 melts of about 98 atoms (starting temperature 4400 to 4500 K) at 96 to 99 K/ps, with its pressure corrected to DFT's, to 45% of their starting temperature, and then to 300 K in a few ps. VASP, in r²SCAN+rVV10 without spin, then relaxed each glass's atoms and volume at 0 K. Springs kept the hot anions from pairing. So fast a quench leaves more disorder than a real glass has, and the composition may really crystallise or unmix.", "cell": "Number 2 of 6. One cell's values scatter about the glass's.", "atoms_in_the_cell": {"Hf": 33, "Lu": 7, "N": 31, "O": 30}, "structure": {"method": "A learned potential's quench, last relaxed in r²SCAN+rVV10 by our DFT code.", "cubic_cell_side_angstrom": 10.894, "positions_angstrom": {"Hf": [[4.41, 8.02, 3.79], [9.74, 4.32, 4.45], [6.91, 3.33, 9.88], [4.4, 0.7, 1.65], [1.43, 0.82, 1.4], [3.81, 2.92, 10.15], [7.2, 0.49, 10.84], [4.08, 6.54, 6.84], [9.78, 5.32, 9.38], [6.48, 0.45, 7.62], [4.19, 0.58, 4.83], [9.32, 10.4, 6.27], [6.83, 2.76, 5.22], [6.8, 10.01, 2.96], [0.72, 2.69, 9.94], [8.99, 2.64, 7.62], [10.09, 7.24, 6.87], [1.28, 10.02, 4.19], [1.82, 8.91, 6.95], [1.83, 2.84, 3.96], [4.16, 3.29, 7.04], [4.58, 4.95, 4.3], [7.27, 5.52, 6.98], [6.83, 8.45, 5.64], [1.86, 8.34, 1.13], [10.54, 5.6, 1.63], [9.62, 0.91, 3.35], [9.58, 9.55, 0.99], [0.08, 10.24, 9.19], [1.54, 6.6, 4.27], [2.19, 6.45, 9.43], [7.44, 6.51, 1.48], [1.11, 4.66, 6.85]], "Lu": [[7.32, 8.37, 9.01], [3.66, 9.59, 9.65], [6.83, 2.8, 2.11], [2.61, 4.72, 1.61], [5.25, 6.05, 9.98], [9.43, 7.67, 3.92], [1.35, 1.14, 6.8]], "N": [[8.27, 9.6, 4.47], [0.48, 6.24, 8.27], [8.91, 5.57, 2.95], [3.11, 7.85, 8.21], [5.34, 1.97, 0.33], [8.12, 4.35, 8.65], [5.31, 9.67, 4.61], [2.86, 10.37, 0.73], [1.92, 10.44, 8.46], [10.76, 3.57, 8.26], [2.54, 10.41, 5.74], [0.88, 4.64, 3.06], [5.74, 1.12, 3.3], [5.17, 3.72, 8.87], [2.2, 2.59, 0.59], [2.85, 4.89, 5.54], [7.47, 9.6, 7.18], [10.73, 0.41, 5.03], [0.35, 8.94, 10.79], [5.61, 4.34, 6.15], [2.67, 0.87, 3.19], [8.4, 3.9, 6.01], [8.28, 6.95, 5.76], [5.34, 6.81, 5.12], [0.39, 8.35, 5.16], [5.88, 6.83, 7.98], [5.3, 1.6, 6.36], [10.53, 9.13, 7.51], [8.31, 0.16, 1.82], [10.89, 5.77, 5.5], [7.53, 1.59, 8.9]], "O": [[8.73, 6.85, 8.39], [3.46, 4.93, 10.57], [8.01, 2.37, 0.42], [8.48, 2.55, 3.7], [1.37, 6.32, 0.51], [6.47, 4.81, 0.63], [10.76, 4.2, 0.02], [0.42, 3.13, 5.51], [2.5, 2.47, 8.6], [6.27, 4.05, 3.67], [0.03, 0.97, 10.65], [3.57, 3.54, 3.1], [8.03, 1.23, 6.25], [8.58, 8.21, 1.96], [5.81, 10.26, 1.12], [5.7, 10.32, 9.23], [9.08, 6.18, 0.23], [6.57, 7.44, 10.8], [6.14, 7.88, 2.67], [2.9, 7.64, 5.5], [0.08, 10.3, 2.38], [3.4, 7.71, 10.79], [0.33, 7.32, 2.58], [8.54, 9.91, 10.17], [10.2, 0.87, 7.81], [0.22, 2.05, 2.73], [2.96, 5.15, 8.03], [2.49, 8.66, 3.09], [2.88, 2.19, 5.67], [3.44, 6.23, 3.02]]}}, "density": {"method": "The volume that VASP's r²SCAN+rVV10 gave after the learned potential's quench.", "known_error": "It was 4% from the measured density (root mean square) in 45 oxide glasses and dense films.", "g_per_cm3": 10.3}, "thermal_conductivity": {"method": "Calculated by the harmonic theory of Allen and Feldman, in r²SCAN+rVV10 without spin, by our plane-wave PAW DFT code. That relaxed the cell's atoms again at its volume, to 0.003 eV/Å, and found its force constants by perturbation theory, at 500 eV and Γ. They were interpolated to 4×4×4 wavevectors, with the long-ranged forces of the Born charges. A mode's diffusivity sums its couplings to the others by the heat flux, and we gave that sum's delta function a Gaussian's standard deviation of 1.1 meV, which is four spacings of the lower half of the modes. The modes have Bose–Einstein statistics, and the structure is frozen at every temperature. Anharmonicity, the long free paths of sound waves, any electrons' heat and a film's interfaces are left out.", "known_error": "It usually reads low, and it failed its check on films. For about 55 bulk oxide glasses at room temperature, it gave a median 0.8 of the measured value, and 0.65 to 1.1 for eight in ten. About a quarter of those were measured as diffusivities, which we multiplied by our own heat capacities. For 19 oxide and nitride films the median was 0.8 too, but that range was 0.5 to 1.6, and it predicted the changes between one laboratory's films no better than assuming none. In–Zn and In–Ga–Zn oxides read 0.45 to 0.75, and no oxide of Hf or Zr could be checked. Other temperatures are nearly unchecked, and the cold values can be much lower still, as Si₃N₄'s was at 100 K.", "cautions": ["Some of these results are doubtful; see the notes after them."], "at_300_k_w_per_m_k": 0.841, "along_x_y_and_z_at_300_k_w_per_m_k": [0.83, 0.783, 0.91], "by_temperature_w_per_m_k": {"100 K": 0.43, "150 K": 0.578, "200 K": 0.694, "250 K": 0.78, "300 K": 0.841, "400 K": 0.917, "500 K": 0.959, "600 K": 0.985}, "notes_on_the_results": {"cautions": ["In this cell, the Bragg reflections are near or over our limit for a glass, so there may be some crystalline order."]}}, "dielectric_response": {"method": "Perturbation theory in r²SCAN+rVV10 by our DFT code, on a shifted 2×2×2 mesh, with the ions' part from the harmonic modes at Γ. One soft mode can dominate that part in a cell.", "known_error": "These weren't themselves checked against measurements. In 356 oxide cells both constants were a median 2% above those of a method in VASP, whose static constant erred by about 25% against measured oxides. That one was 1.6 to 1.8 times too high for five of nine films with much La or Zr, and only 0.4 to 0.6 of the four highest measured constants, those of Nb₂O₅, SrTa₂O₆, LaLuO₃ and a bismuth borate.", "electronic_dielectric_constant": 6.04, "static_dielectric_constant": 27.5, "mean_born_charges_e": {"Hf": 4.81, "Lu": 3.78, "N": -3.33, "O": -2.73}}, "run_times": ["r²SCAN+rVV10 relaxation, perturbation theory with a field and Allen–Feldman sums in our DFT code (101 atoms): 1,003 s on 16 vCPUs (AMD EPYC)."]}